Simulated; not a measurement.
{"formula": "Ba3Y2MoO9", "space_group": "C2/c", "property": "band gap under pressure", "method": {"name": "r²SCAN, from cells of slightly less and more volume with the shape and atoms relaxed, at 0 K", "program": "dft", "known_error": "In our tests of r²SCAN on nine mostly stiff crystals without moments, the gap's dE/d ln V was on average 1.0 eV from the measured one and its dE/dP 7 meV per GPa, though a soft crystal's error per GPa can be many times that."}, "notes": ["The remaining notes are on the crystal's structure and ground state.", "The gap in r²SCAN is typically 20 to 30% too narrow, by our tests."], "caution": "Some of these results are doubtful; see the notes after them.", "structure": {"cell": {"a": 10.475, "b": 5.981, "c": 14.75, "beta": 90.59}, "sites": [["Ba", "4e", 0, 0.0021, 0.25], ["Ba", "8f", 0.1657, 0.4988, 0.4132], ["Y", "8f", 0.1677, 0.4979, 0.6669], ["Mo", "4a", 0, 0, 0], ["O", "4e", 0, 0.4862, 0.25], ["O", "8f", 0.065, 0.2598, 0.5623], ["O", "8f", 0.0895, 0.1951, 0.0837], ["O", "8f", 0.1494, 0.0023, 0.4239], ["O", "8f", 0.23, 0.1955, 0.7338]], "relaxed_in": "r²SCAN", "starting_structure": "a guess, made by putting other elements into another crystal's structure, and relaxing or resizing it with learned potentials"}, "values": {"gap_slope_with_pressure_meV_per_GPa": -0.4, "gap_slope_with_log_volume_eV": 0.05, "least_direct_gap_slope_with_log_volume_eV": -0.55, "hydrostatic_bulk_modulus_GPa": 126}, "ground_state": {"method": "r²SCAN", "program": "dft", "energy_above_hull_meV_per_atom": 0, "band_gap_eV": 2.43, "magnetic_order": "none"}, "notes_on_the_results": {"notes": ["With 2% less and more volume (steps of 0.02 in ln V), and the shape and atoms relaxed, the pressure changes by +2.64 and −2.40 GPa, which is a bulk modulus of 126 GPa. Each 1% of volume changes a by 0.30%, b by 0.38% and c by 0.32%, and the angles too.", "The r²SCAN gap changes by +1 meV when squeezed and by +3 meV when stretched, so dE/d ln V is 0.05 eV and dE/dP is −0.4 meV per GPa. The two sides differ, so that slope is rough.", "The least direct gap changes by +13 meV when squeezed and by −9 meV when stretched, so its dE/d ln V is −0.55 eV and its dE/dP is 4.4 meV per GPa.", "Its elastic constants didn't settle whether the structure is mechanically stable, and these results are for it with its symmetry kept.", "A slope of under 1 eV in the volume is within the method's error, so even its sign is unsure."]}, "run_times": {"this_property": ["r²SCAN relaxation in a fixed cell, 9 runs (30 atoms, 80 k-points): from 29 s (3 steps) to 51 s (5 steps) on 16 vCPUs (AMD EPYC), summing to 5.9 min.", "r²SCAN single point with band energies, 3 runs (30 atoms, 24 k-points, bands at 34 k-points): 16 to 20 s each on 16 vCPUs (AMD EPYC), summing to 53 s.", "Together these used 1.8 vCPU-hours."]}}